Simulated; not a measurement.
{"material": "amorphous Ge₆Te₆₀Se₃₄", "family": "selector and phase-change alloys", "design": {"base": "Te", "second": "Se", "second_percent": 34, "third": "Ge", "third_percent": 6, "fourth": null, "fourth_percent": 0}, "nominal_atomic_percent": {"Ge": 6.0, "Se": 34.0, "Te": 60.0}, "method": "One cell of this glass. A learned potential (a NEP) made a melt of about 100 atoms at 1400 K. The DFT code then cooled it on r²SCAN+rVV10's own forces, from 1200 to 300 K at 14 K/ps under 0.3 GPa, at Γ, with large-core PAW datasets, a cutoff of 300 eV, a smearing of 0.15 eV, steps of 10 fs and a loose convergence of the electrons. It then relaxed the atoms and the volume at 0 K, with its usual datasets. One cell's values scatter about the glass's. The load was chosen to bring six trial glasses near their measured densities when a learned potential cooled them. So fast a quench leaves more disorder than a real glass has, and the composition may really crystallise or unmix. The DFT code calculated the cells in r²SCAN+rVV10 at Γ, without spin. A cell counts as relaxed if no force is over 0.15 eV/Å. A learned potential proposes how the ions follow a strain or a field, and directions in which it slides are pinned. That can leave one cell's modulus a fifth too high. The moduli are Voigt's averages, an upper bound. Neighbours are counted within 0.4 Å of the sum of their covalent radii but not across four-membered rings, and their means are over the atoms. The mean bond length averages each kind of bond's median. The formation energy is from the elements' crystals, in the same build and at the same cutoff but on their own k-meshes, with no correction. The electrons' responses are plain r²SCAN's. ε∞ and the Born charges are by perturbation theory, on a shifted 2×2×2 mesh. The spectrum is the DFT code's, of independent electrons on a 2×2×2 mesh, with the empty bands raised by HSE06's shift. Tauc's line is fitted where α is 100,000 to 400,000 per cm. The index is at 1550 nm, from that spectrum alone. The index leaves out the defects' absorption, below the Tauc gap or under 0.25 eV in r²SCAN. From that cut up to the foot of the range of Tauc's fit, or to 0.2 eV above the cut if that is higher, ε₂ is capped by a curve of Tauc's form, (1 − cut/E)², which is scaled to meet the spectrum there, so that ε₂ falls to zero with no step. That shape is a choice. The cut, and the share of ε₂ that the cap keeps, are the whole glass's. A nearly gapless cell's index can be a fifth from the others'. In plain r²SCAN this cell's gap is 0.72 eV at Γ, but 0.38 eV on the spectrum's mesh, so a gap at Γ overstates its band gap.", "check_against_measurements": "None of these values has been checked against measurements.", "atoms_in_the_cell": {"Ge": 6, "Se": 34, "Te": 60}, "density_g_per_cm3": 5.212, "youngs_modulus_gpa": null, "mean_coordination": 2.26, "mean_bond_length_angstrom": 2.64, "formation_energy_ev_per_atom": 0.059, "static_dielectric_constant": 21.8, "refractive_index": 3.843, "tauc_gap_ev": 0.834, "bulk_modulus_gpa": null, "shear_modulus_gpa": null, "electronic_dielectric_constant": 13.919, "hse06_gap_between_levels_at_gamma_ev": 1.044, "failures": [], "structure_relaxed_by_dft": {"cubic_cell_side_angstrom": 15.086, "positions_angstrom": {"Ge": [[14.266, 7.144, 14.632], [14.734, 1.225, 9.252], [14.038, 13.904, 4.837], [1.174, 9.564, 13.401], [6.117, 14.863, 3.507], [2.464, 9.233, 1.902]], "Se": [[8.657, 7.356, 8.78], [2.976, 8.048, 13.457], [1.138, 8.86, 3.967], [14.486, 8.197, 12.497], [7.127, 13.386, 10.21], [10.012, 6.778, 12.895], [0.243, 14.288, 10.278], [8.18, 1.494, 12.03], [0.582, 10.327, 0.517], [4.857, 9.313, 4.453], [1.445, 11.522, 12.124], [9.581, 10.686, 8.448], [0.919, 14.064, 6.06], [1.208, 2.255, 7.82], [10.765, 7.639, 1.427], [11.848, 5.471, 12.207], [5.556, 5.414, 7.055], [5.827, 1.572, 12.206], [12.638, 0.731, 4.522], [5.816, 3.175, 0.325], [7.039, 12.781, 4.044], [8.084, 5.526, 12.146], [14.492, 12.791, 2.762], [5.005, 12.302, 0.756], [12.601, 11.541, 11.078], [5.136, 7.016, 10.414], [7.296, 6.872, 0.051], [7.59, 1.507, 2.846], [4.34, 0.067, 5.113], [10.673, 12.138, 5.343], [13.034, 5.083, 14.323], [4.91, 6.05, 3.019], [12.83, 12.359, 6.252], [8.713, 1.569, 8.522]], "Te": [[2.729, 7.881, 10.102], [14.503, 10.575, 9.618], [10.707, 10.258, 3.616], [11.187, 9.42, 11.793], [11.529, 12.291, 14.792], [12.791, 4.859, 8.136], [0.219, 2.058, 13.979], [12.475, 1.185, 7.933], [7.575, 9.948, 13.94], [5.737, 13.246, 12.356], [5.929, 8.295, 2.194], [9.291, 2.58, 4.679], [11.866, 13.894, 9.172], [2.774, 14.384, 9.565], [7.449, 11.01, 7.2], [3.806, 11.41, 6.764], [7.339, 11.543, 1.589], [9.923, 3.716, 0.113], [9.052, 1.258, 14.44], [1.673, 6.721, 0.496], [3.737, 2.516, 4.816], [9.985, 13.306, 12.766], [5.246, 10.575, 12.621], [10.85, 6.157, 3.546], [1.014, 5.024, 10.71], [2.391, 0.486, 13.476], [0.521, 5.891, 3.053], [10.461, 4.634, 6.594], [12.153, 7.347, 9.484], [7.662, 4.807, 1.385], [4.349, 4.666, 14.083], [1.708, 5.507, 6.654], [14.302, 2.909, 11.316], [13.762, 4.121, 2.137], [1.694, 13.967, 2.284], [10.493, 8.127, 5.513], [2.811, 3.19, 9.65], [12.177, 0.722, 2.015], [0.36, 1.754, 2.012], [13.017, 9.283, 7.704], [2.966, 2.742, 2.199], [1.382, 11.33, 5.246], [14.214, 5.737, 5.805], [8.729, 5.021, 9.694], [2.506, 8.046, 7.313], [5.357, 4.015, 11.531], [3.329, 11.787, 3.174], [13.076, 8.803, 1.202], [3.026, 11.605, 9.379], [8.702, 10.278, 10.981], [4.781, 14.866, 1.193], [6.213, 1.971, 8.256], [11.384, 0.238, 11.557], [6.635, 5.289, 4.799], [7.288, 8.757, 5.297], [1.554, 13.082, 14.423], [6.143, 7.858, 7.983], [5.711, 14.303, 8.273], [10.364, 13.727, 1.721], [9.32, 0.407, 6.372]]}}, "notes_on_the_results": {"why_null": "Values of youngs_modulus_gpa, bulk_modulus_gpa and shear_modulus_gpa that aren't known to be sound are left out."}, "run_times": ["melt and quench on a learned NEP in LAMMPS, and an anneal on PET-MAD-S 1.6, of which only 4 hot melts are used here, 6 runs (100 atoms): 619 to 651 s each on 4 vCPUs (Intel Xeon).", "r²SCAN+rVV10 dynamics in the DFT code, for one of a quench's four stages, 16 runs (100 atoms): 173 to 303 s each on one H100.", "r²SCAN+rVV10 relaxation, 4 runs (100 atoms): 207 to 440 s each on 8 vCPUs (AMD EPYC, Intel Xeon).", "r²SCAN optical spectrum and HSE06 levels in the DFT code, 4 runs (100 atoms): 155 to 538 s each on 16 vCPUs (AMD EPYC, Intel Xeon).", "r²SCAN+rVV10 elastic constants in the DFT code, with the ions' moves proposed by the learned potential PET-MAD-S 1.6, 4 runs (100 atoms): 291 to 492 s each on 16 vCPUs (AMD EPYC, Intel Xeon).", "r²SCAN response to a field in the DFT code, 3 runs (100 atoms): 35 to 41 s each on one H100.", "r²SCAN+rVV10 force constants in the DFT code, along moves proposed by the learned potential PET-MAD-S 1.6, 3 runs (100 atoms): 178 to 332 s each on 16 vCPUs (AMD EPYC, Intel Xeon)."]}